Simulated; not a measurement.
{"formula": "Y2IrGe2", "space_group": "C2/m", "property": "Mössbauer parameters", "of": {"nucleus": "193Ir"}, "method": {"name": "r²SCAN", "program": "dft", "known_error": "These runs use's own PAW data, which differ from the ground state's."}, "notes": ["Spin–orbit coupling is left out, which can move the gradients at and beside Ir. In our tests it moved some heavy elements' by next to nothing, and Bi's in Bi₂Se₃ by over half."], "structure": {"cell": {"a": 10.506, "b": 4.291, "c": 10.315, "beta": 116.96}, "sites": [["Y", "4i", 0.0103, 0, 0.3315], ["Y", "4i", 0.1904, 0, 0.118], ["Ir", "4i", 0.2707, 0, 0.665], ["Ge", "4i", 0.3505, 0, 0.4462], ["Ge", "4i", 0.482, 0, 0.1156]], "relaxed_in": "r²SCAN", "starting_structure": "a calculated one, made by putting other elements into a structure from the Materials Project or the Crystallography Open Database and relaxing it with the learned potential PET-OMat"}, "values": {"sites": {"Ir": {"isomer_shift_mm_per_s": 0.48, "quadrupole_splitting_mm_per_s": 3.59, "Vzz_1e21_V_per_m2": 22.8, "asymmetry": 0.35, "Vzz_axis": "towards a neighbouring Ge"}}}, "ground_state": {"method": "r²SCAN", "program": "dft", "energy_above_hull_meV_per_atom": 0, "magnetic_order": "none"}, "notes_on_the_results": {"notes": ["The parameters are for atoms at rest. Velocities are for the γ ray of 73 keV. The splitting has the sign of eQVzz, for the ground level's tabulated quadrupole moment Q of +751 mb (Stone, IAEA, INDC(NDS)-0833, 2021).", "By Löwdin's projections in the DFT code, Ir's d orbitals hold 8.09 electrons, and dxy + dx²−y² − (dxz + dyz)/2 − dz² is −0.03, with z along the axis of Vzz. These counts move charge from anions to cations, so they compare only between sites with like neighbours, and to about 0.03 electron. A positive imbalance makes Vzz more positive, but uneven p orbitals, which aren't counted, often outweigh it.", "The isomer shift is against Ir metal, from the density at the nucleus by a straight line that is fitted to the measured shifts of 7 sites. So few sites make the known error itself unsure, and five of them are complex ions, which we calculated in salts of our own choice."]}, "run_times": {"this_property": ["r²SCAN single point with electric field gradients (10 atoms, 2,304 k-points): 90 s on 16 vCPUs (Intel Xeon).", "r²SCAN single point with electric field gradients on a coarser k-mesh as a check (10 atoms, 960 k-points): 2.3 min on 4 vCPUs (Intel Xeon).", "r²SCAN single point (10 atoms, 480 k-points): 18 s on 16 vCPUs (AMD EPYC).", "Together these used 38 vCPU-minutes."]}}